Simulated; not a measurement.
{"step": "AlH(CH3)I* → AlH(CH3)* + I*", "face": "Al₃Ti(110)", "about": "Part of a network of reactions for the thermal atomic layer deposition of Al3Ti on itself. The slab was cut from the crystal at rev-vdW-DF2's lattice (a = 3.833, c = 8.610 Å), and is 8.1 Å thick, with its lowest 57% of atoms held and Al outermost. In rev-vdW-DF2 it had the lowest surface energy of 23 endings of 9 low-index faces that aren't polar, each in its smallest cell, at chemical potentials midway between those of the film's equilibria with its two neighbouring solids. In rev-vdW-DF2's tests of this slab with Cl, CO and an adatom, a finer k-mesh than the energies' moved an energy of adsorption by up to 0.03 eV (1.9%), a wider cell (where the site was the same) by 0.007 eV (0.5%), and more held layers by 0.07 eV (4.5%), where the percentages are of those energies' mean size.", "method": "Plane-wave PAW DFT in our DFT code. rev-vdW-DF2 made the structures and vibrations, from starts that learned potentials proposed, and r²SCAN+rVV10, optB88-vdW and RPBE are single points on those structures. optB88-vdW is close kin to rev-vdW-DF2, so their agreement shows little, and RPBE has no dispersion, so it binds large fragments too weakly. A star marks what is adsorbed. Each fragment is alone in its cell on a clean face, where a film that grows is crowded and rough. Energies are electronic, with no zero-point energy unless they say so. The slab is Al66Ti18, with its lowest 48 atoms held, in a cell of 1.40 nm² by 25 Å, with a dipole correction. Its k-mesh is 2×2 shifted for structures and 3×3 shifted for energies, which are extrapolated from a Gaussian smearing of 0.2 eV. Each energy had a search for lower electronic states. rev-vdW-DF2's also tested for a magnet, and the other methods have spin only where it found one. Wavenumbers are with the slab held still, so by the reduced mass the stretch of a bond to one of its atoms is too low, by up to about half where that atom is much the lighter. Reactants and products are each at their lowest found, and apart, from runs that aren't among those timed here. Free molecules and solids were relaxed in rev-vdW-DF2 too, in cells and meshes of their own, and each method has one cutoff for them and the slab. Atoms count as bonded within 1.22 times the sum of their covalent radii plus 0.1 Å, and hollows of different stacking aren't told apart.", "search": "The learned potential PET-MAD began 18 scans and 40 guesses with the bonds half made, and refined the lowest, which it also tried at 24 other places. Another learned potential climbed from 32 copies of the lowest tops. DFT tried 2 of the lowest paths, and a lower one may exist. Moves between sites and conformers are taken to be faster than the step. One calculator jumped between all these structures, which is the likely cause of any warning on its trajectory's energy.", "known_errors": ["Against 15 barriers of small molecules on Ru, Rh, Ir and NiAl, derived from measurements (three are those of functionals that match molecular beams, one of them RPBE), the mean absolute error was 0.41 eV (46% of the mean size) in rev-vdW-DF2, 0.50 (55%) in r²SCAN+rVV10, 0.35 (39%) in optB88-vdW and 0.16 (18%) in RPBE. On average rev-vdW-DF2 put the 7 from the gas 0.56 eV (77%) too low, the 5 splittings on the surface 0.29 eV (31%) too low and the 3 recombinations 0.28 eV (22%) too high. In rev-vdW-DF2, 29 differences between them of over 0.2 eV (0.87 on average) were 58% off, and 86% had the right sign. So rev-vdW-DF2 missed our pass mark (0.2 eV and 25%, with differences under 50% off and 85% right in sign). RPBE met it. Trends between faces are barely tested. No measured case had a halogen, a precursor or a large ligand, or was on Mo or a silicide.", "In all 26 whole reactions that were checked against tabulated enthalpies (of metal halides, carbonyls and RuO₄), all four methods put the way from the gaseous precursor to the film too far uphill, by a mean 1.6 to 1.9 eV a molecule (47% to 57% of the mean size). Their spread doesn't show this error, and how it's shared among the steps is unknown.", "A random 162 steps were searched again on PET-MAD alone, about three times as hard and from another seed. In rev-vdW-DF2 its top was over 0.1 eV lower (about 14% of a typical barrier) in 24, and that much higher in 11. Only 10 of the lower ones were converged saddles that lead to the products, and those were at most 0.5 eV lower.", "As a test of the program alone, VASP made r²SCAN+rVV10 single points on the same structures for 1099 steps of smaller fragments without spin. Its barriers differed from our DFT code's by a mean 0.004 eV (0.6% of their mean size), and by at most 0.03."], "outcome": "The top is a saddle that was converged on DFT's forces, with a negative curvature along its mode. DFT relaxations from its two sides gave the structures before and after it. Those could stop at 0.05 eV/Å, so either may be a shelf and no true minimum.", "top_above_the_reactants_eV": {"rev-vdW-DF2": 0.07, "r²SCAN+rVV10": 0.08, "optB88-vdW": 0.07, "RPBE": 0.07, "range": "0.01 eV, of values near zero (0.01 eV without RPBE)"}, "top_above_the_free_molecule_eV": {"rev-vdW-DF2": -1.86, "r²SCAN+rVV10": -2.03, "optB88-vdW": -1.82, "RPBE": -1.15, "range": "0.88 eV, 51% of their mean size (0.21 eV without RPBE)", "signs": "agree"}, "reaction_energy_eV": {"rev-vdW-DF2": 0.07, "r²SCAN+rVV10": 0.06, "optB88-vdW": 0.08, "RPBE": 0.0, "range": "0.08 eV, of values near zero (0.02 eV without RPBE)", "signs": "too near zero to tell"}, "rates": {"about": "By transition-state theory, at kT/h over the highest in free energy of the top and the two sides, with no tunnelling, diffusion or count of equivalent paths. Where two fragments meet, a constant is per site, and is to be multiplied by both coverages. The adsorbate's atoms vibrate harmonically on a rigid slab, with imaginary modes and those under 50 cm⁻¹ raised to that, which understates the entropy of what is loosely bound.", "°C": [200, 300, 400], "forward": {"rev-vdW-DF2_zero_point_change_to_the_top_eV": 0.0, "rev-vdW-DF2_prefactor_over_the_top_at_300_°C_per_s": "1.0e+12", "log10_rate_constant_per_s": {"rev-vdW-DF2": [11.3, 11.4, 11.5], "r²SCAN+rVV10": [11.2, 11.3, 11.4], "optB88-vdW": [11.2, 11.4, 11.5], "RPBE": [11.3, 11.4, 11.5], "range": [0.1, 0.1, 0.1], "range_without_RPBE": [0.1, 0.1, 0.1]}}, "backward": {"rev-vdW-DF2_zero_point_change_to_the_top_eV": 0.0, "rev-vdW-DF2_prefactor_over_the_top_at_300_°C_per_s": "7.2e+11", "log10_rate_constant_per_s": {"rev-vdW-DF2": [11.9, 11.9, 11.9], "r²SCAN+rVV10": [11.7, 11.7, 11.8], "optB88-vdW": [11.9, 11.9, 11.9], "RPBE": [11.1, 11.2, 11.3], "range": [0.8, 0.7, 0.6], "range_without_RPBE": [0.2, 0.2, 0.1]}}, "from_the_gas": {"about": "Of an ideal gas that is trapped at every collision, and then either leaves or takes this step, on 15 sites a nm².", "collisions_per_site_and_s_at_10_Pa": [6200.0, 5600.0, 5200.0], "log10_chance_per_collision": {"rev-vdW-DF2": [0.0, 0.0, 0.0], "r²SCAN+rVV10": [0.0, 0.0, 0.0], "optB88-vdW": [0.0, 0.0, 0.0], "RPBE": [0.0, 0.0, 0.0], "range": [0.0, 0.0, 0.0], "range_without_RPBE": [0.0, 0.0, 0.0]}}}, "in_rev-vdW-DF2": {"apart": {"AlH(CH3)I*": "Al to 4 Al and 1 Ti; H to 1 Al; I to 1 Al", "AlH(CH3)*": "Al to 3 Al and 1 Ti; H to 1 Al", "I*": "I to 2 Al"}, "along_the_path": {"before": {"eV_against_the_top_on_the_structures_mesh": -0.03, "parting_Al1–I7_Å": 2.83, "bonded": "Al to 3 Al and 1 Ti; H to 1 Al; I to 1 Al"}, "top": {"eV_against_the_top_on_the_structures_mesh": 0.0, "parting_Al1–I7_Å": 3.19, "bonded": "Al to 3 Al and 1 Ti; H to 1 Al; I to 2 Al"}, "after": {"eV_against_the_top_on_the_structures_mesh": -0.03, "parting_Al1–I7_Å": 3.79, "bonded": "Al to 3 Al and 1 Ti; H to 1 Al; I to 2 Al"}}, "at_the_top": {"bonds_to_the_slab_Å": {"Al1–Al(s)": [2.66, 2.86, 3.04], "Al1–Ti(s)": [2.71], "H6–Al(s)": [1.72], "I7–Al(s)": [2.75, 3.23]}, "own_bonds_Å": {"Al1–C2": 1.97, "C2–H3": 1.1, "C2–H4": 1.1, "C2–H5": 1.1, "Al1–H6": 1.85, "Al1–I7": 3.19}, "bader_charge_e": -1.1, "bader_charges_e": {"Al1": 1.12, "C2": -0.71, "H3": 0.01, "H4": -0.0, "H5": -0.01, "H6": -0.85, "I7": -0.66}, "work_function_eV": {"clean": 4.3, "with_it": 4.51}, "d_band_centre_of_the_bonded_atoms_when_clean_eV": 1.23, "largest_move_of_a_slab_atom_Å": 0.17, "wavenumbers_cm-1": "28i 25 78 95 112 126 141 183 200 498 607 637 645 984 1164 1382 1393 1400 2920 2992 3019", "structure_Å": "Al1 0.00 0.00 1.41; C2 -0.23 0.90 3.15; H3 -0.24 0.19 3.99; H4 0.58 1.63 3.32; H5 -1.19 1.45 3.17; H6 -1.03 -1.50 1.76; I7 2.41 -1.71 2.61; Ti(s) 0.23 0.24 -1.28; Al(s) -1.21 -1.99 0.13; Al(s) 1.59 -1.91 0.00; Al(s) -1.15 2.40 -0.05; Al(s) 4.30 -1.90 0.00"}}, "notes": ["No barrier was sought between the gas and its adsorbed state."], "run_times": ["a search for a fragment's poses with the learned potential PET-MAD (91 atoms): 407 s on 16 vCPUs (AMD EPYC).", "a search for a step's saddles with the learned potential PET-MAD (91 atoms): 1,062 s on 16 vCPUs (AMD EPYC).", "rev-vdW-DF2 search for a saddle and its ends in our DFT code, with the learned potential PET-MAD choosing the steps (91 atoms): 360 s on 16 vCPUs (AMD EPYC).", "rev-vdW-DF2 relaxation of a slab in our DFT code (84 atoms): 22 s on 16 vCPUs (AMD EPYC).", "rev-vdW-DF2 single point on a slab in our DFT code, with a search for lower electronic states, 3 runs (84 to 91 atoms): 16 to 228 s each on 16 vCPUs (AMD EPYC).", "r²SCAN+rVV10 single point on a slab in our DFT code, with a search for lower electronic states, 2 runs (84 to 91 atoms): 87 to 347 s each on 16 vCPUs (AMD EPYC, Intel Xeon).", "optB88-vdW single point on a slab in our DFT code, with a search for lower electronic states, 2 runs (84 to 91 atoms): 23 to 45 s each on 16 vCPUs (AMD EPYC).", "RPBE single point on a slab in our DFT code, with a search for lower electronic states, 2 runs (84 to 91 atoms): 21 to 41 s each on 16 vCPUs (AMD EPYC, Intel Xeon).", "searches for saddles and their ends with a learned potential, and not DFT (91 atoms): 18 s on one shared H100.", "rev-vdW-DF2 force constants of an adsorbate by finite differences in our DFT code, 2 runs (91 atoms): 181 to 325 s each on 16 vCPUs (AMD EPYC)."]}